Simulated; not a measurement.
{"formula": "Na2Ta4O11", "space_group": "R-3c", "property": "shifts of the vibrations at Γ with pressure", "method": {"name": "harmonic modes at Γ, from force constants by perturbation theory in r²SCAN, in cells with 2% less and more volume, with the shape and atoms relaxed", "program": "The DFT code, with our own scripts for the modes and their slopes", "known_error": "In our tests on 14 insulators without moments, half of 62 measured slopes, all under 10 cm⁻¹ per GPa, were met within 0.4, and nine in ten within 1.1."}, "notes": ["A Grüneisen parameter is −d ln ν/d ln V, and a slope is that times the frequency over the bulk modulus, both at zero pressure and 0 K.", "In our tests, two codes' Grüneisen parameters differed by up to 0.15 for lines above 170 cm⁻¹, and mostly by up to 0.4 for those from 90 to 150, and none under 90 was compared. For a line near 90 cm⁻¹ that pressure softens fast, they were −5.9 and −4.4.", "Polar modes are taken at their transverse frequencies.", "The values leave out spin–orbit coupling.", "The remaining notes are on the crystal's structure and ground state.", "In a wide-gap oxide of Ti, V, Nb, Ta, Mo or W, the gap in r²SCAN is typically 0 to 15% below the measured edge of absorption, by our tests.", "With spin–orbit coupling a gap in r²SCAN is usually too narrow, so it needn't be nearer the real one than the gap without."], "caution": "The crystal's structure or ground state is in some doubt; see the notes after the results.", "values": {"highest_mode_slope_cm-1_per_GPa": 4.3, "highest_mode_gruneisen_parameter": 0.8, "least_gruneisen_parameter_of_modes_from_50_cm-1": -2.6, "modes": [{"frequency_cm-1": 58, "symmetry": "Eg", "allowed_in": "Raman", "gruneisen_parameter": -0.3, "slope_cm-1_per_GPa": -0.1, "kinetic_energy_and_motion": "Ta 88%"}, {"frequency_cm-1": 65, "symmetry": "Eu", "allowed_in": "infrared", "gruneisen_parameter": 0.9, "slope_cm-1_per_GPa": 0.3, "kinetic_energy_and_motion": "Ta 95%"}, {"frequency_cm-1": 100, "symmetry": "Eu", "allowed_in": "infrared", "gruneisen_parameter": 0.4, "slope_cm-1_per_GPa": 0.2, "kinetic_energy_and_motion": "Ta 47%, Na 46%"}, {"frequency_cm-1": 106, "symmetry": "A2g", "allowed_in": "neither Raman nor infrared", "gruneisen_parameter": 2.0, "slope_cm-1_per_GPa": 1.3, "kinetic_energy_and_motion": "Na 72%, Ta 21%"}, {"frequency_cm-1": 111, "symmetry": "A2u", "allowed_in": "infrared", "gruneisen_parameter": 1.7, "slope_cm-1_per_GPa": 1.2, "kinetic_energy_and_motion": "Ta 50%, Na 37%"}, {"frequency_cm-1": 111, "symmetry": "A1g", "allowed_in": "Raman", "gruneisen_parameter": 1.5, "slope_cm-1_per_GPa": 1.0, "kinetic_energy_and_motion": "Na 90%"}, {"frequency_cm-1": 112, "symmetry": "Eu", "allowed_in": "infrared", "gruneisen_parameter": 0.9, "slope_cm-1_per_GPa": 0.6, "kinetic_energy_and_motion": "Na 53%, Ta 38%"}, {"frequency_cm-1": 121, "symmetry": "A1u", "allowed_in": "neither Raman nor infrared", "gruneisen_parameter": 0.5, "slope_cm-1_per_GPa": 0.3, "kinetic_energy_and_motion": "Na 74%, Ta 23%"}, {"frequency_cm-1": 124, "symmetry": "Eg", "allowed_in": "Raman", "gruneisen_parameter": 1.2, "slope_cm-1_per_GPa": 0.9, "kinetic_energy_and_motion": "Ta 53%, Na 30%, O 17%"}, {"frequency_cm-1": 132, "symmetry": "A2u", "allowed_in": "infrared", "gruneisen_parameter": 1.2, "slope_cm-1_per_GPa": 1.0, "kinetic_energy_and_motion": "Na 54%, O 32%"}, {"frequency_cm-1": 138, "symmetry": "A2g", "allowed_in": "neither Raman nor infrared", "gruneisen_parameter": -0.1, "slope_cm-1_per_GPa": -0.1, "kinetic_energy_and_motion": "Ta 56%, Na 27%, O 17%"}, {"frequency_cm-1": 148, "symmetry": "Eu", "allowed_in": "infrared", "gruneisen_parameter": 1.2, "slope_cm-1_per_GPa": 1.1, "kinetic_energy_and_motion": "Na 46%, Ta 30%, O 23%"}, {"frequency_cm-1": 150, "symmetry": "Eu", "allowed_in": "infrared", "gruneisen_parameter": 1.3, "slope_cm-1_per_GPa": 1.2, "kinetic_energy_and_motion": "Ta 38%, Na 35%, O 27%"}, {"frequency_cm-1": 153, "symmetry": "A1u", "allowed_in": "neither Raman nor infrared", "gruneisen_parameter": 1.4, "slope_cm-1_per_GPa": 1.3, "kinetic_energy_and_motion": "Ta 84%"}, {"frequency_cm-1": 158, "symmetry": "Eg", "allowed_in": "Raman", "gruneisen_parameter": 1.8, "slope_cm-1_per_GPa": 1.7, "kinetic_energy_and_motion": "Na 95%"}, {"frequency_cm-1": 161, "symmetry": "A1g", "allowed_in": "Raman", "gruneisen_parameter": 0.8, "slope_cm-1_per_GPa": 0.8, "kinetic_energy_and_motion": "Ta 84%"}, {"frequency_cm-1": 169, "symmetry": "A2g", "allowed_in": "neither Raman nor infrared", "gruneisen_parameter": -2.6, "slope_cm-1_per_GPa": -2.6, "kinetic_energy_and_motion": "O 94%"}, {"frequency_cm-1": 173, "symmetry": "Eg", "allowed_in": "Raman", "gruneisen_parameter": 0.36, "slope_cm-1_per_GPa": 0.4, "kinetic_energy_and_motion": "Na 51%, Ta 39%"}, {"frequency_cm-1": 179, "symmetry": "Eg", "allowed_in": "Raman", "gruneisen_parameter": 2.52, "slope_cm-1_per_GPa": 2.7, "kinetic_energy_and_motion": "Ta 56%, O 28%, Na 16%"}, {"frequency_cm-1": 180, "symmetry": "Eu", "allowed_in": "infrared", "gruneisen_parameter": 1.25, "slope_cm-1_per_GPa": 1.4, "kinetic_energy_and_motion": "Ta 56%, O 43%"}, {"frequency_cm-1": 197, "symmetry": "A1g", "allowed_in": "Raman", "gruneisen_parameter": -1.61, "slope_cm-1_per_GPa": -1.9, "kinetic_energy_and_motion": "O 99%"}, {"frequency_cm-1": 202, "symmetry": "Eu", "allowed_in": "infrared", "gruneisen_parameter": -0.57, "slope_cm-1_per_GPa": -0.7, "kinetic_energy_and_motion": "O 77%, Ta 17%"}, {"frequency_cm-1": 205, "symmetry": "A2u", "allowed_in": "infrared", "gruneisen_parameter": -1.26, "slope_cm-1_per_GPa": -1.6, "kinetic_energy_and_motion": "O 87%"}, {"frequency_cm-1": 208, "symmetry": "A1u", "allowed_in": "neither Raman nor infrared", "gruneisen_parameter": -0.36, "slope_cm-1_per_GPa": -0.5, "kinetic_energy_and_motion": "Ta 74%, Na 16%"}, {"frequency_cm-1": 229, "symmetry": "Eg", "allowed_in": "Raman", "gruneisen_parameter": -0.13, "slope_cm-1_per_GPa": -0.2, "kinetic_energy_and_motion": "O 93%"}, {"frequency_cm-1": 240, "symmetry": "A2g", "allowed_in": "neither Raman nor infrared", "gruneisen_parameter": 1.08, "slope_cm-1_per_GPa": 1.6, "kinetic_energy_and_motion": "Ta 86%"}, {"frequency_cm-1": 248, "symmetry": "A1u", "allowed_in": "neither Raman nor infrared", "gruneisen_parameter": -0.44, "slope_cm-1_per_GPa": -0.7, "kinetic_energy_and_motion": "O 97%"}, {"frequency_cm-1": 251, "symmetry": "Eu", "allowed_in": "infrared", "gruneisen_parameter": 1.09, "slope_cm-1_per_GPa": 1.6, "kinetic_energy_and_motion": "O 76%, Ta 20%"}, {"frequency_cm-1": 253, "symmetry": "A2u", "allowed_in": "infrared", "gruneisen_parameter": 1.3, "slope_cm-1_per_GPa": 2.0, "kinetic_energy_and_motion": "Ta 80%, O 20%"}, {"frequency_cm-1": 272, "symmetry": "Eg", "allowed_in": "Raman", "gruneisen_parameter": 1.73, "slope_cm-1_per_GPa": 2.8, "kinetic_energy_and_motion": "O 76%, Ta 23%"}, {"frequency_cm-1": 309, "symmetry": "A1u", "allowed_in": "neither Raman nor infrared", "gruneisen_parameter": 0.86, "slope_cm-1_per_GPa": 1.6, "kinetic_energy_and_motion": "O 93%"}, {"frequency_cm-1": 310, "symmetry": "Eu", "allowed_in": "infrared", "gruneisen_parameter": 0.89, "slope_cm-1_per_GPa": 1.6, "kinetic_energy_and_motion": "O 72%, Ta 28%"}, {"frequency_cm-1": 319, "symmetry": "A2u", "allowed_in": "infrared", "gruneisen_parameter": 0.63, "slope_cm-1_per_GPa": 1.2, "kinetic_energy_and_motion": "O 52%, Ta 45%"}, {"frequency_cm-1": 320, "symmetry": "Eg", "allowed_in": "Raman", "gruneisen_parameter": 0.91, "slope_cm-1_per_GPa": 1.8, "kinetic_energy_and_motion": "O 80%, Ta 19%"}, {"frequency_cm-1": 329, "symmetry": "Eg", "allowed_in": "Raman", "gruneisen_parameter": 0.42, "slope_cm-1_per_GPa": 0.8, "kinetic_energy_and_motion": "O 94%"}, {"frequency_cm-1": 334, "symmetry": "A1g", "allowed_in": "Raman", "gruneisen_parameter": 0.41, "slope_cm-1_per_GPa": 0.8, "kinetic_energy_and_motion": "O 98%"}, {"frequency_cm-1": 334, "symmetry": "Eu", "allowed_in": "infrared", "gruneisen_parameter": 0.57, "slope_cm-1_per_GPa": 1.1, "kinetic_energy_and_motion": "O 93%"}, {"frequency_cm-1": 347, "symmetry": "A2g", "allowed_in": "neither Raman nor infrared", "gruneisen_parameter": 0.48, "slope_cm-1_per_GPa": 1.0, "kinetic_energy_and_motion": "O 93%"}, {"frequency_cm-1": 367, "symmetry": "A2u", "allowed_in": "infrared", "gruneisen_parameter": 0.79, "slope_cm-1_per_GPa": 1.7, "kinetic_energy_and_motion": "O 94%"}, {"frequency_cm-1": 387, "symmetry": "Eu", "allowed_in": "infrared", "gruneisen_parameter": 1.04, "slope_cm-1_per_GPa": 2.4, "kinetic_energy_and_motion": "O 84%, Ta 16%"}, {"frequency_cm-1": 390, "symmetry": "A2u", "allowed_in": "infrared", "gruneisen_parameter": 0.53, "slope_cm-1_per_GPa": 1.2, "kinetic_energy_and_motion": "O 90%"}, {"frequency_cm-1": 398, "symmetry": "Eu", "allowed_in": "infrared", "gruneisen_parameter": 1.02, "slope_cm-1_per_GPa": 2.5, "kinetic_energy_and_motion": "O 75%, Ta 24%"}, {"frequency_cm-1": 409, "symmetry": "A2g", "allowed_in": "neither Raman nor infrared", "gruneisen_parameter": 0.06, "slope_cm-1_per_GPa": 0.1, "kinetic_energy_and_motion": "O 92%"}, {"frequency_cm-1": 418, "symmetry": "Eg", "allowed_in": "Raman", "gruneisen_parameter": 0.81, "slope_cm-1_per_GPa": 2.0, "kinetic_energy_and_motion": "O 93%"}, {"frequency_cm-1": 431, "symmetry": "Eg", "allowed_in": "Raman", "gruneisen_parameter": 1.01, "slope_cm-1_per_GPa": 2.6, "kinetic_energy_and_motion": "O 98%"}, {"frequency_cm-1": 461, "symmetry": "A1u", "allowed_in": "neither Raman nor infrared", "gruneisen_parameter": 0.17, "slope_cm-1_per_GPa": 0.5, "kinetic_energy_and_motion": "O 97%"}, {"frequency_cm-1": 466, "symmetry": "A1g", "allowed_in": "Raman", "gruneisen_parameter": 0.17, "slope_cm-1_per_GPa": 0.5, "kinetic_energy_and_motion": "O 95%"}, {"frequency_cm-1": 473, "symmetry": "A1u", "allowed_in": "neither Raman nor infrared", "gruneisen_parameter": 0.29, "slope_cm-1_per_GPa": 0.8, "kinetic_energy_and_motion": "O 98%"}, {"frequency_cm-1": 501, "symmetry": "Eu", "allowed_in": "infrared", "gruneisen_parameter": 2.36, "slope_cm-1_per_GPa": 7.1, "kinetic_energy_and_motion": "O 98%; stretches Ta–O"}, {"frequency_cm-1": 505, "symmetry": "Eg", "allowed_in": "Raman", "gruneisen_parameter": 2.12, "slope_cm-1_per_GPa": 6.5, "kinetic_energy_and_motion": "O 98%; stretches Ta–O"}, {"frequency_cm-1": 510, "symmetry": "A2g", "allowed_in": "neither Raman nor infrared", "gruneisen_parameter": 0.69, "slope_cm-1_per_GPa": 2.1, "kinetic_energy_and_motion": "O 87%"}, {"frequency_cm-1": 513, "symmetry": "A1g", "allowed_in": "Raman", "gruneisen_parameter": 0.44, "slope_cm-1_per_GPa": 1.4, "kinetic_energy_and_motion": "O 100%"}, {"frequency_cm-1": 517, "symmetry": "A2u", "allowed_in": "infrared", "gruneisen_parameter": 1.05, "slope_cm-1_per_GPa": 3.3, "kinetic_energy_and_motion": "O 94%; stretches Ta–O"}, {"frequency_cm-1": 540, "symmetry": "Eu", "allowed_in": "infrared", "gruneisen_parameter": 1.69, "slope_cm-1_per_GPa": 5.5, "kinetic_energy_and_motion": "O 97%; stretches Ta–O"}, {"frequency_cm-1": 562, "symmetry": "Eg", "allowed_in": "Raman", "gruneisen_parameter": 1.7, "slope_cm-1_per_GPa": 5.8, "kinetic_energy_and_motion": "O 100%; stretches Ta–O"}, {"frequency_cm-1": 632, "symmetry": "A2u", "allowed_in": "infrared", "gruneisen_parameter": 1.82, "slope_cm-1_per_GPa": 6.9, "kinetic_energy_and_motion": "O 100%; stretches Ta–O"}, {"frequency_cm-1": 633, "symmetry": "A2g", "allowed_in": "neither Raman nor infrared", "gruneisen_parameter": 1.81, "slope_cm-1_per_GPa": 6.9, "kinetic_energy_and_motion": "O 100%; stretches Ta–O"}, {"frequency_cm-1": 636, "symmetry": "Eu", "allowed_in": "infrared", "gruneisen_parameter": 1.6, "slope_cm-1_per_GPa": 6.1, "kinetic_energy_and_motion": "O 99%; stretches Ta–O"}, {"frequency_cm-1": 648, "symmetry": "Eg", "allowed_in": "Raman", "gruneisen_parameter": 1.57, "slope_cm-1_per_GPa": 6.1, "kinetic_energy_and_motion": "O 99%; stretches Ta–O"}, {"frequency_cm-1": 683, "symmetry": "Eu", "allowed_in": "infrared", "gruneisen_parameter": 1.72, "slope_cm-1_per_GPa": 7.1, "kinetic_energy_and_motion": "O 99%; stretches Ta–O"}, {"frequency_cm-1": 691, "symmetry": "Eg", "allowed_in": "Raman", "gruneisen_parameter": 1.64, "slope_cm-1_per_GPa": 6.8, "kinetic_energy_and_motion": "O 99%; stretches Ta–O"}, {"frequency_cm-1": 831, "symmetry": "A1u", "allowed_in": "neither Raman nor infrared", "gruneisen_parameter": 0.76, "slope_cm-1_per_GPa": 3.8, "kinetic_energy_and_motion": "O 96%; stretches Ta–O"}, {"frequency_cm-1": 882, "symmetry": "A2g", "allowed_in": "neither Raman nor infrared", "gruneisen_parameter": 0.8, "slope_cm-1_per_GPa": 4.2, "kinetic_energy_and_motion": "O 96%; stretches Ta–O"}, {"frequency_cm-1": 885, "symmetry": "Eu", "allowed_in": "infrared", "gruneisen_parameter": 1.08, "slope_cm-1_per_GPa": 5.8, "kinetic_energy_and_motion": "O 100%; stretches Ta–O"}, {"frequency_cm-1": 886, "symmetry": "Eg", "allowed_in": "Raman", "gruneisen_parameter": 1.07, "slope_cm-1_per_GPa": 5.7, "kinetic_energy_and_motion": "O 100%; stretches Ta–O"}, {"frequency_cm-1": 892, "symmetry": "A1g", "allowed_in": "Raman", "gruneisen_parameter": 0.8, "slope_cm-1_per_GPa": 4.3, "kinetic_energy_and_motion": "O 100%; stretches Ta–O"}], "bulk_modulus_GPa": 166, "percent_change_of_axes_for_1_percent_of_volume": {"a": 0.34, "c": 0.32}}, "structure": {"cell": {"a": 6.212, "c": 36.685}, "sites": [["Na", "12c", 0, 0, 0.1655], ["Ta", "6b", 0, 0, 0], ["Ta", "18e", 0.3633, 0, 0.25], ["O", "12c", 0, 0, 0.0939], ["O", "18e", 0.752, 0, 0.25], ["O", "36f", 0.0319, 0.2775, 0.5307]], "relaxed_in": "r²SCAN", "starting_structure": "a measured one from the Crystallography Open Database"}, "ground_state": {"method": "r²SCAN", "program": "dft", "energy_above_hull_meV_per_atom": 0, "magnetic_order": "none"}, "notes_on_the_results": {"notes": ["A separate calculation of its harmonic spectrum, by frozen waves, found no imaginary mode at its own wavevectors.", "The remaining notes are on the crystal's structure and ground state.", "The ground state's band edges weren't searched for again with spin–orbit coupling, so its gap with that may be too wide."]}, "run_times": {"this_property": ["r²SCAN relaxation in a fixed cell, 7 runs (34 atoms, 100 k-points): from 15 s to 42 s (both of those: 5 steps) on 16 vCPUs, summing to 2.9 min.", "r²SCAN DFPT Γ-point phonons with their ground state, 3 runs (34 atoms, 32 k-points): 57 s to 2.2 min each on 16 vCPUs, summing to 5.0 min.", "Together these used 2.1 vCPU-hours."]}}